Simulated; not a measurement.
{"formula": "C4H7N3O3", "space_group": "P2_1/c", "property": "band gap", "method": {"name": "HSE06, without phonons or spin–orbit coupling, but for the values that name the coupling", "program": "dft", "known_error": "In our tests on crystals of molecules or rare-gas atoms, HSE06's gap was 2 to 4.6 eV narrower than our G₀W₀'s and 3.8 narrower than one measured band gap, though 0.3 above one edge of absorption."}, "notes": ["The nitrate ion also absorbs light near 4.1 eV, by an excitation within the ion, which a band gap leaves out (in water at 303 nm: Holliman et al., 2017, Sci. Rep. 7, 11105).", "HSE06's band edges were sought on its k-mesh, at points where the ground state's bands lie at or near their edges, and where its own levels pointed to a narrower gap. So a place that symmetry doesn't fix is usually taken from those bands, and is only rough.", "Coordinates of k are in the reciprocal axes of the conventional cell."], "structure": {"cell": {"a": 8.811, "b": 9.797, "c": 6.895, "beta": 97.72}, "sites": [["C", "4e", 0.0963, 0.035, 0.2429], ["C", "4e", 0.1489, 0.2138, 0.7491], ["C", "4e", 0.268, 0.1333, 0.7134], ["C", "4e", 0.3351, 0.1521, 0.1795], ["H", "4e", 0.0198, 0.5622, 0.3204], ["H", "4e", 0.0372, 0.192, 0.7876], ["H", "4e", 0.0983, 0.0065, 0.3958], ["H", "4e", 0.1403, 0.5493, 0.6641], ["H", "4e", 0.2808, 0.0238, 0.7125], ["H", "4e", 0.3979, 0.062, 0.1496], ["H", "4e", 0.4858, 0.189, 0.6251], ["O", "4e", 0.1598, 0.7227, 0.0611], ["O", "4e", 0.3392, 0.6467, 0.4754], ["O", "4e", 0.3628, 0.6324, 0.9677], ["N", "4e", 0.1933, 0.1532, 0.227], ["N", "4e", 0.2862, 0.7374, 0.002], ["N", "4e", 0.382, 0.2193, 0.6706]], "relaxed_in": "r²SCAN+rVV10", "starting_structure": "a measured one from the Crystallography Open Database"}, "values": {"band_gap_eV": 5.3, "gap_type": "indirect, but nearly direct", "valence_top_at": "zone-boundary point k = (0.5, 0, 0)", "conduction_bottom_at": "near k = (0.33, 0, −0.11)", "least_direct_gap_eV": 5.31, "least_direct_gap_at": "zone-boundary point k = (0.5, 0, 0)", "band_gap_with_spin_orbit_eV": 5.3}, "ground_state": {"method": "r²SCAN+rVV10", "program": "dft", "energy_above_hull_meV_per_atom": 403, "band_gap_eV": 4.08, "magnetic_order": "none"}, "notes_on_the_results": {"notes": ["At their nearest, the two edges' k-points lie 0.17 Å⁻¹ apart.", "Spin–orbit coupling doesn't change the gap in r²SCAN on this structure, and so is taken not to change HSE06's.", "The remaining notes are on the crystal's structure and ground state.", "Its volume ends 7% smaller than in the measured structure from which it began. The calculation leaves out thermal and zero-point expansion."]}, "run_times": {"this_property": ["HSE06 single point with band energies (68 atoms, 12 k-points, bands at 9 k-points): 27 s on 16 vCPUs (Intel Xeon).", "r²SCAN single point, 2 runs (68 atoms): 8 s (20 k-points) and 26 s (72 k-points) on 16 vCPUs (Intel Xeon).", "r²SCAN single point with band energies, 2 runs (68 atoms, 20 k-points): 15 s (bands at 24 k-points) and 28 s (bands at 70 k-points) on 16 vCPUs (Intel Xeon).", "r²SCAN+SOC single point with band energies (68 atoms, 20 k-points, with a search for the band edges over many further k-points): 21 s on 16 vCPUs (Intel Xeon).", "Together these used 33 vCPU-minutes.", "Of these, the runs added for a study of the band edges with spin–orbit coupling (methods run: r²SCAN, r²SCAN+SOC) used 26 vCPU-minutes.", "A calculation may also rest on runs that weren't added for it."]}}